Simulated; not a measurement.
{"film": "amorphous In–Ga–Zn oxide (In:Ga:Zn = 1:1:2)", "defect": "none", "method": "Plane-wave PAW DFT in VASP 6.6.1, with the potentials In_d, Ga_d_GW, Zn, O and H, at 450 eV, in a periodic amorphous cell of about 72 metal atoms, made self-consistent at the one k-point (¼, ¼, ¼). Each run begins with a rough one in PBEsol, which in a charged cell gives a BRMIX warning, as it starts from neutral atoms. Every run is a single point at a structure that r²SCAN relaxed in our DFT code, in a cell that a learned potential had quenched. The O K edge is the absorption of X-rays by one O's 1s electron, in the dipole approximation, as the mean of three polarisations. The cell is made self-consistent, without spin, with a whole 1s electron or half of one taken from that O and from the cell, in the meta-GGA r²SCAN or LAK. With that density held, the empty levels are found at four special k-points. A line's energy is its level, plus the cost in total energy of the whole hole in the same functional, plus one constant for each method, which puts crystalline ZnO's highest peak at 537.6 eV, the median of seven published spectra, which span 1.1 eV. Lines are Gaussians, 1 eV wide at half height, and there are no vibrations or excitations of a second electron. Everything is for 528 to 548 eV. The edge is where the cross-section first reaches 0.25 Mb, the mean energy is weighted by it, and a peak is a maximum that stands out by 3% of the highest. An initial-state shift is the depth of r²SCAN's 1s level with no hole, less the mean in the perfect cell. The O were drawn at random. In, Ga and Zn count as bonded to O within 2.65, 2.35 and 2.5 Å, and to H within 2.45, 2.2 and 2.25, and H to O within 1.3.", "film's_making": "The film is modelled by 8 cubic, periodic and stoichiometric cells of 162 atoms, with no surface and no hydrogen of their own. A learned potential cooled each from a melt, at 30 K/ps from 1,900 to 700 K, at no pressure. Most compositions were cooled more slowly, but those like this one then tend to crystallise. r²SCAN relaxed the cells to zero pressure, though a cube keeps a shear stress of about 1 GPa, and aged them: it put a vacancy (neutral, and +2) or a proton at each O, or a hydride beside each metal atom, relaxed, undid that and relaxed again, and kept any form that was over 0.04 eV lower with no O–O or metal–metal bond. A wider search can still find lower ones. A sputtered or ALD film isn't made so, and its structure may differ.", "known_errors": "At three sites in r²SCAN with a whole hole, a 3×3×3 mesh in place of the four k-points changed the cross-section by 1% on average, and moved the edge and peaks by at most 0.1 eV, though a faint peak can come or go. No larger cell was tried, and no second code has repeated a spectrum.", "lab_check": "Six measured peaks of crystalline β-Ga₂O₃, In₂O₃ and Mg(OH)₂ were compared with our nearest ones. On the scale that we had fixed beforehand, from the highest peaks of ZnO and MgO, r²SCAN's with a whole hole were 1.0 eV off on average, or 30% of the peaks' spacing, which misses our bar of 15%. That matched different peaks of MgO, so after seeing the spectra we set the scale here on ZnO alone. On it the miss is 0.5 eV (15%) with a whole hole in either functional, which is no fresh test. Half a hole does as well on the oxides, but gives no separate first peak in the hydroxide. The heights weren't checked, and we found no measured spectrum of a film like these or of a defect.", "series": "O K edges: perfect cells of amorphous In–Ga–Zn oxide (In:Ga:Zn = 1:1:2)", "cell": {"name": "cell 6", "atoms": "In18 Ga18 Zn36 O90", "side_Å": 12.8, "film's_density_g/cm³": 5.67}, "atoms": [{"O": "atom 89", "neighbours_(and_how_many_O_each_metal_has)": "Zn at 1.95 Å (4 O), Ga at 1.98 Å (5 O), Zn at 2.08 Å (4 O), In at 2.48 Å (6 O)", "initial-state_shift_in_r²SCAN_eV": -0.27, "cross-section_in_Mb_at_every_0.5_eV_from_528_eV": {"r²SCAN, whole hole": "0.00 0.00 0.00 0.00 0.00 0.02 0.07 0.16 0.26 0.39 0.71 1.14 1.26 1.05 0.95 0.90 0.84 0.84 0.75 0.70 0.68 0.60 0.52 0.50 0.44 0.39 0.38 0.37 0.37 0.35 0.34 0.34 0.37 0.39 0.40 0.40 0.39 0.36 0.34 0.36 0.43"}, "peaks_in_eV_(and_Mb)": {"r²SCAN, whole hole": "533.8 (1.27), 545.5 (0.40)", "r²SCAN, half a hole": "534.7 (1.25), 545.2 (0.47)", "LAK, whole hole": "533.7 (1.19), 545.3 (0.40)"}, "edge_eV": {"r²SCAN, whole hole": 531.94, "r²SCAN, half a hole": 532.04, "LAK, whole hole": 531.8}, "mean_energy_eV": {"r²SCAN, whole hole": 538.33, "r²SCAN, half a hole": 538.57, "LAK, whole hole": 538.28}}, {"O": "atom 128", "neighbours_(and_how_many_O_each_metal_has)": "Zn at 1.88 Å (4 O), Zn at 2.04 Å (4 O), In at 2.12 Å (6 O), Zn at 2.14 Å (5 O)", "initial-state_shift_in_r²SCAN_eV": 0.06, "cross-section_in_Mb_at_every_0.5_eV_from_528_eV": {"r²SCAN, whole hole": "0.00 0.00 0.00 0.00 0.00 0.01 0.05 0.13 0.27 0.43 0.62 0.82 0.99 0.99 0.91 0.90 0.85 0.75 0.70 0.77 0.82 0.77 0.70 0.64 0.61 0.56 0.52 0.49 0.42 0.35 0.30 0.29 0.32 0.35 0.35 0.35 0.34 0.29 0.26 0.29 0.31"}, "peaks_in_eV_(and_Mb)": {"r²SCAN, whole hole": "534.2 (1.02), 538.0 (0.82), 545.0 (0.35)", "r²SCAN, half a hole": "534.3 (0.99), 537.8 (0.97), 544.4 (0.42)", "LAK, whole hole": "534.0 (0.99), 535.6 (0.89), 537.8 (0.79), 544.8 (0.36)"}, "edge_eV": {"r²SCAN, whole hole": 531.95, "r²SCAN, half a hole": 531.81, "LAK, whole hole": 531.88}, "mean_energy_eV": {"r²SCAN, whole hole": 538.39, "r²SCAN, half a hole": 538.64, "LAK, whole hole": 538.32}}, {"O": "atom 84", "neighbours_(and_how_many_O_each_metal_has)": "Zn at 1.95 Å (4 O), Zn at 2.00 Å (4 O), Zn at 2.04 Å (4 O), Zn at 2.07 Å (4 O)", "initial-state_shift_in_r²SCAN_eV": 0.25, "cross-section_in_Mb_at_every_0.5_eV_from_528_eV": {"r²SCAN, whole hole": "0.00 0.00 0.00 0.00 0.00 0.01 0.05 0.12 0.29 0.54 0.77 1.01 1.06 1.03 1.04 0.95 0.85 0.78 0.80 0.79 0.66 0.56 0.50 0.47 0.47 0.50 0.49 0.45 0.42 0.39 0.35 0.34 0.35 0.33 0.30 0.29 0.28 0.28 0.32 0.37 0.40"}, "peaks_in_eV_(and_Mb)": {"r²SCAN, whole hole": "533.8 (1.06), 540.6 (0.50)", "r²SCAN, half a hole": "534.9 (1.18), 537.2 (1.08)", "LAK, whole hole": "533.6 (1.02), 540.6 (0.48)"}, "edge_eV": {"r²SCAN, whole hole": 531.91, "r²SCAN, half a hole": 531.74, "LAK, whole hole": 531.75}, "mean_energy_eV": {"r²SCAN, whole hole": 538.2, "r²SCAN, half a hole": 538.45, "LAK, whole hole": 538.12}}, {"O": "atom 105", "neighbours_(and_how_many_O_each_metal_has)": "Zn at 1.92 Å (4 O), Zn at 1.97 Å (4 O), Zn at 2.01 Å (4 O), In at 2.29 Å (6 O)", "initial-state_shift_in_r²SCAN_eV": -0.08, "cross-section_in_Mb_at_every_0.5_eV_from_528_eV": {"r²SCAN, whole hole": "0.00 0.00 0.00 0.00 0.00 0.01 0.05 0.13 0.28 0.51 0.73 0.87 1.02 1.06 0.95 0.85 0.71 0.62 0.66 0.68 0.64 0.65 0.64 0.59 0.55 0.51 0.46 0.47 0.48 0.46 0.47 0.50 0.48 0.43 0.40 0.41 0.39 0.37 0.35 0.36 0.39"}, "peaks_in_eV_(and_Mb)": {"r²SCAN, whole hole": "534.3 (1.07), 537.3 (0.69), 543.6 (0.50)", "r²SCAN, half a hole": "535.0 (1.04), 543.3 (0.61)", "LAK, whole hole": "534.2 (1.03), 537.2 (0.66)"}, "edge_eV": {"r²SCAN, whole hole": 531.93, "r²SCAN, half a hole": 531.85, "LAK, whole hole": 531.73}, "mean_energy_eV": {"r²SCAN, whole hole": 538.72, "r²SCAN, half a hole": 538.95, "LAK, whole hole": 538.64}}, {"O": "atom 107", "neighbours_(and_how_many_O_each_metal_has)": "Ga at 1.88 Å (4 O), Zn at 1.94 Å (4 O), Zn at 2.03 Å (5 O), In at 2.26 Å (5 O)", "initial-state_shift_in_r²SCAN_eV": 0.09, "cross-section_in_Mb_at_every_0.5_eV_from_528_eV": {"r²SCAN, whole hole": "0.00 0.00 0.00 0.00 0.00 0.00 0.01 0.05 0.17 0.37 0.54 0.64 0.71 0.88 1.06 0.97 0.82 0.87 0.84 0.73 0.77 0.88 0.84 0.70 0.63 0.59 0.52 0.49 0.52 0.56 0.58 0.52 0.43 0.36 0.34 0.35 0.32 0.27 0.24 0.23 0.25"}, "peaks_in_eV_(and_Mb)": {"r²SCAN, whole hole": "535.1 (1.06), 536.7 (0.88), 538.6 (0.89), 542.9 (0.58)", "r²SCAN, half a hole": "535.1 (1.03), 536.6 (0.97), 538.5 (1.05), 542.6 (0.74)", "LAK, whole hole": "535.0 (1.02), 536.6 (0.86), 538.5 (0.85), 542.9 (0.58)"}, "edge_eV": {"r²SCAN, whole hole": 532.22, "r²SCAN, half a hole": 532.02, "LAK, whole hole": 532.07}, "mean_energy_eV": {"r²SCAN, whole hole": 538.76, "r²SCAN, half a hole": 539.13, "LAK, whole hole": 538.72}}, {"O": "atom 110", "neighbours_(and_how_many_O_each_metal_has)": "Zn at 1.89 Å (4 O), Ga at 1.92 Å (4 O), Ga at 1.95 Å (4 O), Zn at 2.09 Å (4 O)", "initial-state_shift_in_r²SCAN_eV": 1.24, "cross-section_in_Mb_at_every_0.5_eV_from_528_eV": {"r²SCAN, whole hole": "0.00 0.00 0.00 0.00 0.00 0.00 0.00 0.00 0.01 0.05 0.20 0.56 1.03 1.24 1.23 1.12 0.97 0.96 0.99 0.95 0.81 0.71 0.68 0.60 0.51 0.48 0.50 0.46 0.41 0.41 0.43 0.43 0.43 0.41 0.37 0.36 0.34 0.31 0.31 0.33 0.34"}, "peaks_in_eV_(and_Mb)": {"r²SCAN, whole hole": "534.7 (1.25), 537.0 (0.99)", "r²SCAN, half a hole": "535.3 (1.25), 537.2 (1.18)", "LAK, whole hole": "534.5 (1.20)"}, "edge_eV": {"r²SCAN, whole hole": 533.1, "r²SCAN, half a hole": 533.06, "LAK, whole hole": 532.99}, "mean_energy_eV": {"r²SCAN, whole hole": 538.82, "r²SCAN, half a hole": 539.19, "LAK, whole hole": 538.77}}, {"O": "atom 122", "neighbours_(and_how_many_O_each_metal_has)": "Zn at 1.96 Å (4 O), Zn at 2.04 Å (4 O), In at 2.15 Å (6 O), In at 2.15 Å (5 O)", "initial-state_shift_in_r²SCAN_eV": 0.11, "cross-section_in_Mb_at_every_0.5_eV_from_528_eV": {"r²SCAN, whole hole": "0.00 0.00 0.00 0.00 0.00 0.02 0.07 0.20 0.48 0.74 0.80 0.66 0.57 0.59 0.61 0.65 0.70 0.70 0.78 0.90 0.97 0.94 0.83 0.70 0.59 0.53 0.51 0.53 0.48 0.39 0.35 0.38 0.39 0.36 0.37 0.40 0.38 0.35 0.33 0.33 0.34"}, "peaks_in_eV_(and_Mb)": {"r²SCAN, whole hole": "532.8 (0.81), 538.1 (0.97), 543.9 (0.40), 545.6 (0.40)", "r²SCAN, half a hole": "532.8 (0.81), 538.3 (1.16), 541.2 (0.74), 543.3 (0.51), 545.2 (0.48)", "LAK, whole hole": "532.8 (0.80), 538.1 (0.92), 545.4 (0.40)"}, "edge_eV": {"r²SCAN, whole hole": 531.61, "r²SCAN, half a hole": 531.36, "LAK, whole hole": 531.51}, "mean_energy_eV": {"r²SCAN, whole hole": 538.67, "r²SCAN, half a hole": 538.86, "LAK, whole hole": 538.64}}, {"O": "atom 76", "neighbours_(and_how_many_O_each_metal_has)": "Zn at 1.95 Å (4 O), Zn at 1.99 Å (5 O), Zn at 2.06 Å (5 O), In at 2.16 Å (6 O)", "initial-state_shift_in_r²SCAN_eV": -0.37, "cross-section_in_Mb_at_every_0.5_eV_from_528_eV": {"r²SCAN, whole hole": "0.00 0.00 0.00 0.00 0.00 0.02 0.05 0.13 0.30 0.54 0.84 1.10 1.10 0.90 0.72 0.63 0.56 0.50 0.54 0.59 0.62 0.61 0.54 0.51 0.55 0.63 0.70 0.71 0.67 0.68 0.74 0.70 0.56 0.49 0.44 0.39 0.33 0.29 0.27 0.27 0.30"}, "peaks_in_eV_(and_Mb)": {"r²SCAN, whole hole": "533.7 (1.14), 538.2 (0.62), 541.3 (0.71), 543.1 (0.75)", "r²SCAN, half a hole": "533.8 (1.13), 537.9 (0.71), 541.1 (0.80), 542.9 (0.98)", "LAK, whole hole": "533.6 (1.12), 538.1 (0.58), 541.2 (0.68), 543.1 (0.73)"}, "edge_eV": {"r²SCAN, whole hole": 531.88, "r²SCAN, half a hole": 531.75, "LAK, whole hole": 531.79}, "mean_energy_eV": {"r²SCAN, whole hole": 538.89, "r²SCAN, half a hole": 539.12, "LAK, whole hole": 538.85}}], "mean_spectrum_of_those_atoms": {"cross-section_in_Mb_at_every_0.5_eV_from_528_eV": {"r²SCAN, whole hole": "0.00 0.00 0.00 0.00 0.00 0.01 0.04 0.11 0.26 0.45 0.65 0.85 0.97 0.97 0.93 0.87 0.79 0.75 0.76 0.76 0.74 0.71 0.66 0.59 0.54 0.52 0.51 0.50 0.47 0.45 0.45 0.44 0.42 0.39 0.37 0.37 0.35 0.32 0.30 0.32 0.35", "r²SCAN, half a hole": "0.00 0.00 0.00 0.00 0.01 0.04 0.08 0.17 0.28 0.43 0.61 0.78 0.89 0.96 1.01 0.97 0.89 0.88 0.91 0.92 0.91 0.88 0.82 0.76 0.71 0.67 0.66 0.63 0.59 0.57 0.57 0.55 0.51 0.47 0.46 0.44 0.40 0.36 0.36 0.38 0.40", "LAK, whole hole": "0.00 0.00 0.00 0.00 0.00 0.02 0.06 0.14 0.30 0.49 0.68 0.86 0.94 0.91 0.88 0.83 0.76 0.73 0.73 0.73 0.71 0.67 0.61 0.55 0.52 0.51 0.49 0.48 0.46 0.44 0.44 0.43 0.40 0.38 0.37 0.36 0.34 0.31 0.30 0.31 0.34"}, "peaks_in_eV_(and_Mb)": {"r²SCAN, whole hole": "534.2 (0.98)", "r²SCAN, half a hole": "535.1 (1.01), 537.5 (0.92)", "LAK, whole hole": "534.0 (0.94)"}, "edge_eV": {"r²SCAN, whole hole": 531.98, "r²SCAN, half a hole": 531.88, "LAK, whole hole": 531.86}, "mean_energy_eV": {"r²SCAN, whole hole": 538.6, "r²SCAN, half a hole": 538.87, "LAK, whole hole": 538.55}}, "run_times": ["r²SCAN ground state, with core levels and field gradients, in VASP (162 atoms): 575 s on 16 vCPUs (AMD EPYC).", "r²SCAN single point with a core hole, and its absorption at that density, in VASP, 8 runs (162 atoms): 1,755 to 3,886 s each on 16 vCPUs (AMD EPYC, Intel Xeon).", "r²SCAN single point with half a core hole, and its absorption at that density, in VASP, 8 runs (162 atoms): 1,714 to 3,394 s each on 16 vCPUs (AMD EPYC).", "LAK single point with a core hole, and its absorption at that density, in VASP, 8 runs (162 atoms): 1,897 to 2,451 s each on 16 vCPUs (AMD EPYC, Intel Xeon).", "LAK ground state, with core levels and field gradients, in VASP (162 atoms): 690 s on 16 vCPUs (Intel Xeon)."]}